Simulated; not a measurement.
{"property": "adsorption energy", "adsorbate": "GaEt3", "adsorbate_name": "triethylgallium", "adsorbate_formula": "C6H15Ga", "surface": "bare β-Ga₂O₃(010)", "series": ["Adsorption of compounds of Ga on bare β-Ga₂O₃(010), changing the ligands", "Adsorption of the compounds MEt3 on bare β-Ga₂O₃(010), changing the central atom M", "Adsorption of GaEt3 on bare oxides, changing the oxide", "Adsorption of GaEt3 on β-Ga₂O₃(010), changing how the surface is ended"], "definition": "The energy of the slab with one adsorbate, less those of the relaxed clean slab and the free adsorbate, so that a negative one means binding. It has no zero-point, thermal or spin–orbit term.", "method": "Plane-wave PAW DFT, with a dipole correction and Gaussian smearing of 0.01 eV, extrapolated to none. r²SCAN+rVV10 relaxed the slabs at a cutoff of 570 eV with the Γ point. rev-vdW-DF2, RPBE-D3, HSE06-D3 and ωB97M-V are self-consistent single points on those structures, at 510 eV (570 for ωB97M-V). D3 is the dftd3 library's, with zero damping for RPBE and Becke–Johnson damping for HSE06. The free adsorbate is in a box, at Γ, relaxed from a conformer that the learned potential OrbMol chose. The DFT code's cutoffs are the middle of a smooth edge, and its single points have its search for lower electronic states. The slab's runs have no spin, and that with the adsorbate was tested for a magnetic state.", "slab": "The slab was cut from the bulk crystal, with 6 planes, of which the lowest 2 are held. Its back is bare and relaxed. Its cell has 48 Ga and 72 O, and one adsorbate on one side, which is 0.73 per nm².", "search": "The learned potential PET-MAD with D3 and another learned potential proposed poses from 240 starts and 48 further moves. DFT took a few steps in 13 trials, and went on to relax 5. The search was for the whole molecule, and didn't look for its reactions, whose products may lie much lower. Starts were put in contact, so a barrier may lie between the gas and a structure here.", "known_errors": "Against 25 measured energies of small molecules on bare MgO, TiO₂ and ZnO, r²SCAN+rVV10 passed our check. It missed them by 0.12 eV on average (20% of their mean), always binding too strongly, and changes between like cases by 0.08 eV (23%). The other methods' errors in the energies were 9% in rev-vdW-DF2, 17% in RPBE-D3, 24% in HSE06-D3 and 19% in ωB97M-V. None of those adsorbates had Ga, so this case counts as unchecked. In 76 adsorptions of molecules on silicon and, less often, its oxide and nitride, mostly weak ones, the mean differences from our values corrected to CCSD(T) were 8% (0.05 eV) for r²SCAN+rVV10, 10% for rev-vdW-DF2, 12% for ωB97M-V, 15% for RPBE-D3 and 17% for HSE06-D3. In 70 random cases, two searches that were at least as thorough as this one differed by over 0.05 eV in five (by up to 1.2 eV, or about 50%), and in a sixth only one of them found a minimum with the molecule whole. So a lower structure is missed in a few per cent or more. In 25 cases, 1.3 to 2 times the area moved the energy by 0.02 eV on average (1%), and 0.19 at most. In 27 cases on nine crystalline faces, a slab half as thick again moved it by 0.01 eV on average (1%) and 0.08 at most, but on rutile TiO₂(110) the thickness moved it by up to 0.3 eV (12%).", "notes": ["The energies here count from a higher, metastable form."], "adsorption_energy_eV": {"r²SCAN+rVV10": -2.25, "rev-vdW-DF2": -1.72, "RPBE-D3": -1.48, "HSE06-D3": -2.2, "ωB97M-V": -2.18}, "agreement": "The 5 functionals agree on the sign. They span 0.77 eV, or 34% of r²SCAN+rVV10's value.", "lower_product_from_another_start": {"about": "So in r²SCAN+rVV10 the whole adsorbate is at best metastable. The barrier to this wasn't calculated and may be high, and other products may lie lower.", "binding": "It is split into C4H10Ga (bonded to the surface's O) and C2H5 (bonded to the surface's Ga). Within the adsorbate 1 Ga–C bond opened. Within the slab 1 Ga–O bond opened.", "energy_from_the_same_zero_eV": {"r²SCAN+rVV10": -3.91, "rev-vdW-DF2": -3.36, "RPBE-D3": -3.07, "HSE06-D3": -3.87, "ωB97M-V": -3.89}}, "log10_of_the_desorption_rate_per_s": {"about": "Only an estimate, which takes the binding energy for the barrier. Its prefactor of 1e16 per second is assumed, and could be off by two or three powers of ten. Each 0.1 eV of error in the energy is about another, and r²SCAN+rVV10 mostly binds too strongly, so the true rate is probably higher, and may lie outside the range. A reaction may come first.", "150 °C": {"r²SCAN+rVV10": -11, "range_over_the_functionals": [-11, -2]}, "300 °C": {"r²SCAN+rVV10": -4, "range_over_the_functionals": [-4, 3]}}, "in_r²SCAN+rVV10": {"geometry": {"about": "A bond here is a distance within 0.4 Å of the sum of two covalent radii, or 0.3 Å with H.", "binding": "Its Ga is bonded to 1 O of the surface; 1 of its C is bonded to 1 Ga of the surface.", "bonds_to_the_surface": {"adsorbate Ga (which had bonds to 3 C) to surface O (which had bonds to 2 Ga)": {"ang": [2.02], "bond_index_ICOBI": [0.43]}, "adsorbate C (which had bonds to 1 C, 2 H and 1 Ga) to surface Ga (which had bonds to 3 O)": {"ang": [2.36], "bond_index_ICOBI": [0.28]}}, "height_of_its_lowest_C_over_the_outermost_O_ang": 1.78, "its_most_changed_bonds_free_and_adsorbed_ang": {"Ga–C": [[1.971, 2.07], [1.971, 2.003], [1.971, 1.973]], "C–H": [[1.092, 1.128], [1.097, 1.103], [1.097, 1.102], [1.092, 1.097]]}, "angles_free_and_adsorbed_deg": {"at its bonded Ga": [[119.9, 120.0, 120.0], [111.9, 120.6, 120.7]]}, "largest_move_in_the_slab_but_for_H_ang": {"Ga": 0.33}, "shortest_distance_to_its_periodic_images_ang": 4.97}, "parts_of_the_energy_eV": {"straining_the_slab": 0.44, "straining_the_adsorbate": 0.84, "between_its_periodic_images_without_the_slab": 0.0, "joining_the_two_in_those_shapes": -3.53}, "rVV10's_term_within_the_whole_eV": -0.65, "bader_charges_e": {"net_on_the_adsorbate's_atoms": 0.16, "at_its_closest_bonds_before_and_after": {"adsorbate Ga (which had bonds to 3 C)": [1.26, 1.41], "surface O (which had bonds to 2 Ga)": [-1.24, -1.31], "adsorbate C (which had bonds to 1 C, 2 H and 1 Ga)": [-0.36, -0.43], "surface Ga (which had bonds to 3 O)": [1.85, 1.84]}}, "dipole_of_the_free_adsorbate_debye": 0.01, "shift_of_the_vacuum_level_on_adsorption_eV": -0.63, "structure": {"about": "In Å, from the slab's nearest atom, with z along the outward normal.", "cell_ang": [[11.595, 0.0, 0.0], [-2.913, 11.854, 0.0], [0.0, 0.0, 29.0]], "adsorbate": ["Ga -0.81 3.13 2.08", "C 1.65 1.22 2.54", "C 0.29 1.39 1.88", "H 2.23 0.38 2.14", "H 2.24 2.13 2.43", "H 1.54 1.06 3.61", "H -0.44 0.60 2.10", "H 0.39 1.70 0.83", "C -0.41 5.59 3.70", "C 0.08 4.85 2.45", "H -0.22 5.01 4.61", "H 0.07 6.56 3.82", "H -1.49 5.77 3.65", "H -0.14 5.50 1.59", "H 1.17 4.71 2.50", "C -3.33 1.51 2.22", "C -2.66 2.78 2.76", "H -2.96 1.11 1.23", "H -3.08 0.63 2.81", "H -4.42 1.57 2.16", "H -2.65 2.72 3.85", "H -3.28 3.66 2.53"], "nearest_atoms_of_the_slab": ["Ga 0.00 0.00 0.00", "Ga -2.98 2.53 -0.13", "O -1.34 3.17 0.13", "O 1.33 3.52 0.04", "O 0.04 1.20 -1.44", "Ga 1.42 5.39 -0.26", "O -1.61 -0.69 0.13", "O 1.48 -1.05 0.05", "O -1.48 7.25 0.11", "O 1.40 7.12 0.11", "O -3.02 1.28 -1.45", "Ga -0.16 3.13 -1.41", "O -4.46 3.52 0.07", "O -4.30 -1.06 0.12", "Ga 2.89 2.68 -0.25", "O 4.12 -0.70 0.13", "Ga -2.72 -0.66 -1.33", "O 0.00 5.10 -1.53", "O 2.73 1.31 -1.45", "Ga -1.51 6.22 -1.37", "Ga -5.85 -0.25 -0.27", "O 4.50 3.17 0.14", "Ga -4.36 5.36 -0.30", "Ga 2.97 -0.64 -1.33", "O -5.71 1.16 -1.44"]}}, "orbital_levels_from_the_vacuum_eV": {"about": "A thin slab's edges differ from a thick crystal's, and may be those of either face. An empty level within 1.2 eV of the vacuum is left out.", "r²SCAN+rVV10": {"clean_slab_over_the_whole_zone": {"highest_filled": -6.41, "lowest_empty": -4.49}, "free_adsorbate": {"highest_filled": -5.84}, "with_the_adsorbate_on_the_mesh": {"highest_filled": -5.79, "lowest_empty": -3.8, "shares_of_those_on_the_adsorbate": [0.0, 0.03]}}, "HSE06": {"clean_slab_over_the_whole_zone": {"highest_filled": -7.19, "lowest_empty": -4.08}, "free_adsorbate": {"highest_filled": -6.43}, "with_the_adsorbate_on_the_mesh": {"highest_filled": -6.6, "lowest_empty": -3.44, "shares_of_those_on_the_adsorbate": [0.8, 0.03]}}}, "runs_below": "They are those on the slab with its adsorbate, and any that ran out of memory. The references' had like inputs, and are left out with their warnings. The first steps were stopped after six on purpose, which the DFT code can call a failure.", "run_times": ["relaxations with a learned potential, and not DFT (142 atoms): 47 s on one shared H100.", "search for poses with the learned potential PET-MAD-S 1.6.0 and D3 (142 atoms): 1,354 s on 16 vCPUs (Intel Xeon).", "r²SCAN+rVV10 first steps from several poses in the DFT code, 4 runs (142 atoms): 207 to 1,395 s each on 8 vCPUs (AMD EPYC, Intel Xeon).", "r²SCAN+rVV10 relaxation, 5 runs (142 atoms): 196 to 829 s each on 8 vCPUs (AMD EPYC, Intel Xeon).", "r²SCAN+rVV10 single point, 2 runs (142 atoms): 396 to 564 s each on 8 vCPUs (Intel Xeon).", "rev-vdW-DF2 and RPBE single points, 2 runs (142 atoms): 44 to 48 s each on 8 vCPUs (AMD EPYC).", "HSE06 single point, 2 runs (142 atoms): 461 to 592 s each on 8 vCPUs (AMD EPYC).", "run in the DFT code that needed more memory, 2 runs: 509 to 1,257 s each on 8 vCPUs (AMD EPYC, Intel Xeon).", "ωB97M-V single point, 2 runs (142 atoms): 877 to 898 s each on 16 vCPUs (Intel Xeon)."]}